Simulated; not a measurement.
{"material": "amorphous Si₈₁B₁₉ oxynitride with 68% N", "nominal_atomic_percent": {"B": 7.85, "N": 39.92, "O": 18.79, "Si": 33.45}, "how_its_cells_were_made": "The learned potential PET-MAD-S 1.6 cooled 6 melts of about 100 atoms (starting temperature 3700 to 4400 K) at 100 to 120 K/ps, with its pressure corrected to DFT's, to 45% of their starting temperature, and then to 300 K in a few ps. VASP, in r²SCAN+rVV10 without spin, then relaxed each glass's atoms and volume at 0 K. Springs kept the hot anions from pairing. So fast a quench leaves more disorder than a real glass has, and the composition may really crystallise or unmix.", "caution": "Some of these results are doubtful; see the notes after them.", "cell": "Number 3 of 6. One cell's values scatter about the glass's.", "atoms_in_the_cell": {"B": 8, "N": 40, "O": 18, "Si": 33}, "structure": {"method": "A learned potential's quench, last relaxed in r²SCAN+rVV10 by our DFT code.", "cubic_cell_side_angstrom": 10.416, "positions_angstrom": {"B": [[0.26, 9.0, 8.42], [7.92, 2.56, 1.75], [2.13, 8.23, 4.39], [3.65, 7.34, 8.73], [1.53, 7.27, 1.94], [1.96, 0.53, 8.66], [2.52, 0.63, 1.79], [3.55, 9.62, 7.7]], "N": [[8.09, 1.68, 9.15], [8.03, 6.55, 7.13], [2.81, 7.58, 5.53], [5.81, 4.61, 1.99], [2.92, 6.39, 7.86], [4.27, 6.52, 9.73], [2.1, 9.61, 4.45], [8.15, 3.67, 0.83], [9.56, 5.11, 3.53], [0.78, 5.8, 5.81], [2.53, 0.16, 7.36], [0.9, 3.13, 7.33], [9.75, 9.97, 3.42], [6.9, 5.54, 4.5], [4.57, 9.57, 6.65], [9.6, 3.28, 5.52], [1.77, 3.52, 4.65], [9.25, 7.3, 4.59], [1.2, 9.83, 9.29], [4.17, 4.13, 3.73], [5.44, 1.2, 10.16], [5.59, 1.87, 7.44], [3.17, 0.04, 0.84], [7.77, 2.75, 3.2], [1.41, 7.33, 3.38], [7.76, 6.57, 1.93], [5.76, 0.72, 2.78], [1.93, 4.57, 9.7], [2.45, 1.79, 9.29], [1.77, 1.18, 2.78], [6.93, 10.25, 7.96], [3.54, 8.77, 8.88], [6.54, 0.43, 5.11], [0.88, 1.06, 5.34], [2.06, 3.82, 2.0], [7.22, 8.71, 3.44], [4.39, 3.72, 8.97], [6.34, 4.74, 7.31], [0.38, 7.96, 7.34], [2.5, 7.92, 1.01]], "O": [[9.52, 0.89, 7.17], [3.93, 3.9, 6.38], [5.45, 7.06, 6.12], [6.01, 3.04, 4.79], [10.21, 2.64, 2.93], [4.74, 8.8, 4.18], [7.74, 1.31, 1.26], [9.35, 9.3, 8.7], [6.73, 9.35, 0.88], [0.01, 2.75, 9.91], [3.37, 5.59, 1.43], [5.24, 7.54, 1.76], [4.07, 2.83, 1.07], [8.54, 9.09, 5.95], [3.57, 1.6, 5.15], [0.79, 6.25, 1.3], [7.02, 5.71, 9.89], [8.77, 4.3, 8.66]], "Si": [[5.89, 0.31, 6.67], [4.02, 2.26, 9.98], [8.21, 6.2, 3.58], [3.42, 5.16, 9.03], [5.96, 9.8, 3.86], [7.16, 5.12, 1.01], [1.74, 4.99, 0.92], [5.88, 4.36, 3.71], [5.12, 3.51, 7.43], [9.2, 3.46, 3.88], [6.57, 1.75, 3.99], [8.85, 3.08, 9.75], [7.57, 5.35, 8.37], [0.24, 6.29, 4.21], [6.65, 5.98, 6.16], [1.38, 2.82, 3.09], [9.18, 7.67, 6.51], [3.96, 4.11, 2.05], [2.52, 9.25, 10.3], [6.81, 8.04, 1.89], [6.31, 0.52, 1.14], [0.77, 0.17, 3.87], [1.76, 6.93, 6.73], [8.54, 0.24, 8.26], [6.46, 1.28, 8.82], [3.42, 3.25, 4.98], [4.41, 8.19, 5.65], [8.74, 9.01, 4.26], [0.72, 4.1, 5.9], [1.33, 3.08, 9.01], [10.33, 1.96, 6.37], [3.99, 7.04, 0.9], [2.46, 0.48, 5.67]]}}, "density": {"method": "The volume that VASP's r²SCAN+rVV10 gave after the learned potential's quench.", "known_error": "It was 4% from the measured density (root mean square) in 45 oxide glasses and dense films.", "g_per_cm3": 2.74}, "thermal_conductivity": {"method": "Calculated by the harmonic theory of Allen and Feldman, in r²SCAN+rVV10 without spin, by our plane-wave PAW DFT code. That relaxed the cell's atoms again at its volume, to 0.003 eV/Å, and found its force constants by perturbation theory, at 500 eV and Γ. They were interpolated to 4×4×4 wavevectors, with the long-ranged forces of the Born charges. A mode's diffusivity sums its couplings to the others by the heat flux, and we gave that sum's delta function a Gaussian's standard deviation of 1.9 meV, which is four spacings of the lower half of the modes. The modes have Bose–Einstein statistics, and the structure is frozen at every temperature. Anharmonicity, the long free paths of sound waves, any electrons' heat and a film's interfaces are left out.", "known_error": "It usually reads low, and it failed its check on films. For about 55 bulk oxide glasses at room temperature, it gave a median 0.8 of the measured value, and 0.65 to 1.1 for eight in ten. About a quarter of those were measured as diffusivities, which we multiplied by our own heat capacities. For 19 oxide and nitride films the median was 0.8 too, but that range was 0.5 to 1.6, and it predicted the changes between one laboratory's films no better than assuming none. In–Zn and In–Ga–Zn oxides read 0.45 to 0.75, and no oxide of Hf or Zr could be checked. Other temperatures are nearly unchecked, and the cold values can be much lower still, as Si₃N₄'s was at 100 K.", "cautions": ["Some of these results are doubtful; see the notes after them."], "at_300_k_w_per_m_k": 1.18, "along_x_y_and_z_at_300_k_w_per_m_k": [1.01, 1.29, 1.23], "by_temperature_w_per_m_k": {"100 K": 0.432, "150 K": 0.695, "200 K": 0.9, "250 K": 1.06, "300 K": 1.18, "400 K": 1.34, "500 K": 1.44, "600 K": 1.51}, "notes_on_the_results": {"cautions": ["In this cell, halving or doubling the Gaussian changes the value at 100 K by 10%."]}}, "dielectric_response": {"method": "Perturbation theory in r²SCAN+rVV10 by our DFT code, on a shifted 2×2×2 mesh, with the ions' part from the harmonic modes at Γ. One soft mode can dominate that part in a cell.", "known_error": "These weren't themselves checked against measurements. In 356 oxide cells both constants were a median 2% above those of a method in VASP, whose static constant erred by about 25% against measured oxides. That one was 1.6 to 1.8 times too high for five of nine films with much La or Zr, and only 0.4 to 0.6 of the four highest measured constants, those of Nb₂O₅, SrTa₂O₆, LaLuO₃ and a bismuth borate.", "electronic_dielectric_constant": 3.42, "static_dielectric_constant": 6.72, "mean_born_charges_e": {"B": 1.99, "N": -2.23, "O": -1.92, "Si": 3.27}}, "notes_on_the_results": {"caution": ["In this cell, as last relaxed in r²SCAN+rVV10 by our DFT code, boron has only two neighbours within 2 Å at 1 of 8 sites. The learned potential's fast quench often leaves such atoms, which a real glass needn't have. In r²SCAN+rVV10, cells with them typically have a harmonic mode at 1,800 to 2,100 cm⁻¹, which cells without them lack."]}, "run_times": ["r²SCAN+rVV10 relaxation, perturbation theory with a field and Allen–Feldman sums in our DFT code (99 atoms): 318 s on 16 vCPUs (AMD EPYC)."]}